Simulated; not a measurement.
{"series": "On the fivefold site of the (01-12) face of a trifluoride of corner-sharing octahedra, SiHCl(CH₃)₂ hands one H to a metal atom, and leaves with one of the surface's halogen atoms", "what_changes": "the compound", "about": "These values are gathered from the members' own records, and the series may have further members that aren't given here. A pair of members is compared in the methods that have both. The methods disagree on it if two put it in opposite orders, each by more than any stated margin, and it's otherwise too close to tell if one is within that margin. Signs are counted likewise. A percentage is null where the mean size is within the margin. Agreement between methods doesn't show that they're right.", "quantities": [{"quantity": "the barrier from the lowest earlier minimum on the surface to the saddle, in eV", "methods_and_checks": ["A model of a step in thermal atomic layer etching. Materials and reagents are varied systematically, so this pair needn't be a known or workable etch. A star marks what is bound to the surface. Each gas is the one written molecule, though some would condense or form dimers, as those of Al and Ga do strongly. Plane-wave PAW DFT on slabs in the DFT code, with no zero-point terms. A learned potential proposed the structures, r²SCAN+rVV10 converged them, and any other method is a single point on those. This sort missed our check against the temperatures at which chlorosilanes begin to exchange Cl for F on fluoride powders, which tests only an order. Over 14 cases, the path's highest point over the free reagent in r²SCAN+rVV10 put 16 of 22 like pairs (73%) in the measured order, where the mark was 75% and chance gives 50%. No other reagent or sort of surface was tested. Si(CH₃)₄, which doesn't react, lay above SiCl₄ on 5 of the 5 fluorides that have both values, where the mark was 5 of 6. No single step's measured barrier was found. RPBE has no dispersion term, so can put a state that dispersion binds, as it does a large adsorbed molecule, far too high. The methods' agreement is therefore also counted without it. A search with twice the effort and another seed led DFT to a highest saddle or a product over 0.1 eV lower in 8 of 28 repeated cases (by up to 1.19 eV), and to another sort of outcome in 3. On bare oxides alone, it found a lower one in 4 of 7. "], "members": [{"member": "AlF₃", "note": "F* + SiHCl(CH₃)₂ → H* + SiFCl(CH₃)₂. Si goes to a terminal F that isn't bonded to that Al atom. In r²SCAN+rVV10 this path's own products lie 1.5 eV above the saddle. Its own record lists a doubt.", "r²SCAN+rVV10": 0.81, "HSE06-D3(BJ)": 0.82, "rev-vdW-DF2": 0.78, "RPBE": 0.86, "ωB97M-V": 0.81}, {"member": "GaF₃", "note": "F* + SiHCl(CH₃)₂ → H* + SiFCl(CH₃)₂. Si goes to a terminal F that isn't bonded to that Ga atom. In r²SCAN+rVV10 this path's own products lie 0.6 eV above the saddle.", "r²SCAN+rVV10": 0.56, "HSE06-D3(BJ)": 0.57, "rev-vdW-DF2": 0.52, "RPBE": 0.6, "ωB97M-V": 0.53}], "agreement": {"margin": 0.03, "all methods but RPBE": {"on_each_member's_sign": {"agree": 2, "disagree": 0}, "on_each_pair's_order": {"agree": 1, "disagree": 0}}, "all methods": {"on_each_member's_sign": {"agree": 2, "disagree": 0}, "on_each_pair's_order": {"agree": 1, "disagree": 0}}, "HSE06-D3(BJ) against r²SCAN+rVV10": {"on_each_member's_sign": {"agree": 2, "disagree": 0}, "on_each_pair's_order": {"agree": 1, "disagree": 0}, "mean_difference": 0.01, "mean_absolute_difference_as_percent_of_the_mean_size": 1.5, "mean_absolute_difference_in_changes_between_members_as_percent_of_their_mean_size": 0.0}, "rev-vdW-DF2 against r²SCAN+rVV10": {"on_each_member's_sign": {"agree": 2, "disagree": 0}, "on_each_pair's_order": {"agree": 1, "disagree": 0}, "mean_difference": -0.035, "mean_absolute_difference_as_percent_of_the_mean_size": 5.1, "mean_absolute_difference_in_changes_between_members_as_percent_of_their_mean_size": 4.0}, "ωB97M-V against r²SCAN+rVV10": {"on_each_member's_sign": {"agree": 2, "disagree": 0}, "on_each_pair's_order": {"agree": 1, "disagree": 0}, "mean_difference": -0.015, "mean_absolute_difference_as_percent_of_the_mean_size": 2.2, "mean_absolute_difference_in_changes_between_members_as_percent_of_their_mean_size": 12.0}, "RPBE against r²SCAN+rVV10": {"on_each_member's_sign": {"agree": 2, "disagree": 0}, "on_each_pair's_order": {"agree": 1, "disagree": 0}, "mean_difference": 0.045, "mean_absolute_difference_as_percent_of_the_mean_size": 6.6, "mean_absolute_difference_in_changes_between_members_as_percent_of_their_mean_size": 4.0}}}, {"quantity": "the saddle's energy from the gas, in eV", "methods_and_checks": ["A model of a step in thermal atomic layer etching. Materials and reagents are varied systematically, so this pair needn't be a known or workable etch. A star marks what is bound to the surface. Each gas is the one written molecule, though some would condense or form dimers, as those of Al and Ga do strongly. Plane-wave PAW DFT on slabs in the DFT code, with no zero-point terms. A learned potential proposed the structures, r²SCAN+rVV10 converged them, and any other method is a single point on those. This sort missed our check against the temperatures at which chlorosilanes begin to exchange Cl for F on fluoride powders, which tests only an order. Over 14 cases, the path's highest point over the free reagent in r²SCAN+rVV10 put 16 of 22 like pairs (73%) in the measured order, where the mark was 75% and chance gives 50%. No other reagent or sort of surface was tested. Si(CH₃)₄, which doesn't react, lay above SiCl₄ on 5 of the 5 fluorides that have both values, where the mark was 5 of 6. No single step's measured barrier was found. RPBE has no dispersion term, so can put a state that dispersion binds, as it does a large adsorbed molecule, far too high. The methods' agreement is therefore also counted without it. A search with twice the effort and another seed led DFT to a highest saddle or a product over 0.1 eV lower in 8 of 28 repeated cases (by up to 1.19 eV), and to another sort of outcome in 3. On bare oxides alone, it found a lower one in 4 of 7. "], "members": [{"member": "AlF₃", "note": "F* + SiHCl(CH₃)₂ → H* + SiFCl(CH₃)₂. Si goes to a terminal F that isn't bonded to that Al atom. In r²SCAN+rVV10 this path's own products lie 1.5 eV above the saddle. Its own record lists a doubt.", "r²SCAN+rVV10": -0.26, "HSE06-D3(BJ)": -0.21, "rev-vdW-DF2": -0.14, "RPBE": 0.77, "ωB97M-V": -0.21}, {"member": "GaF₃", "note": "F* + SiHCl(CH₃)₂ → H* + SiFCl(CH₃)₂. Si goes to a terminal F that isn't bonded to that Ga atom. In r²SCAN+rVV10 this path's own products lie 0.6 eV above the saddle.", "r²SCAN+rVV10": -0.65, "HSE06-D3(BJ)": -0.51, "rev-vdW-DF2": -0.49, "RPBE": 0.48, "ωB97M-V": -0.56}], "agreement": {"margin": 0.03, "all methods but RPBE": {"on_each_member's_sign": {"agree": 2, "disagree": 0}, "on_each_pair's_order": {"agree": 1, "disagree": 0}}, "all methods": {"on_each_member's_sign": {"agree": 0, "disagree": 2}, "on_each_pair's_order": {"agree": 1, "disagree": 0}}, "HSE06-D3(BJ) against r²SCAN+rVV10": {"on_each_member's_sign": {"agree": 2, "disagree": 0}, "on_each_pair's_order": {"agree": 1, "disagree": 0}, "mean_difference": 0.095, "mean_absolute_difference_as_percent_of_the_mean_size": 20.9, "mean_absolute_difference_in_changes_between_members_as_percent_of_their_mean_size": 23.1}, "rev-vdW-DF2 against r²SCAN+rVV10": {"on_each_member's_sign": {"agree": 2, "disagree": 0}, "on_each_pair's_order": {"agree": 1, "disagree": 0}, "mean_difference": 0.14, "mean_absolute_difference_as_percent_of_the_mean_size": 30.8, "mean_absolute_difference_in_changes_between_members_as_percent_of_their_mean_size": 10.3}, "ωB97M-V against r²SCAN+rVV10": {"on_each_member's_sign": {"agree": 2, "disagree": 0}, "on_each_pair's_order": {"agree": 1, "disagree": 0}, "mean_difference": 0.07, "mean_absolute_difference_as_percent_of_the_mean_size": 15.4, "mean_absolute_difference_in_changes_between_members_as_percent_of_their_mean_size": 10.3}, "RPBE against r²SCAN+rVV10": {"on_each_member's_sign": {"agree": 0, "disagree": 2}, "on_each_pair's_order": {"agree": 1, "disagree": 0}, "mean_difference": 1.08, "mean_absolute_difference_as_percent_of_the_mean_size": 237.4, "mean_absolute_difference_in_changes_between_members_as_percent_of_their_mean_size": 25.6}}}, {"quantity": "the adsorption energy, in eV", "methods_and_checks": ["A model of a step in thermal atomic layer etching. Materials and reagents are varied systematically, so this pair needn't be a known or workable etch. A star marks what is bound to the surface. Each gas is the one written molecule, though some would condense or form dimers, as those of Al and Ga do strongly. Plane-wave PAW DFT on slabs in the DFT code, with no zero-point terms. A learned potential proposed the structures, r²SCAN+rVV10 converged them, and any other method is a single point on those. This sort missed our check against the temperatures at which chlorosilanes begin to exchange Cl for F on fluoride powders, which tests only an order. Over 14 cases, the path's highest point over the free reagent in r²SCAN+rVV10 put 16 of 22 like pairs (73%) in the measured order, where the mark was 75% and chance gives 50%. No other reagent or sort of surface was tested. Si(CH₃)₄, which doesn't react, lay above SiCl₄ on 5 of the 5 fluorides that have both values, where the mark was 5 of 6. No single step's measured barrier was found. RPBE has no dispersion term, so can put a state that dispersion binds, as it does a large adsorbed molecule, far too high. The methods' agreement is therefore also counted without it. A search with twice the effort and another seed led DFT to a highest saddle or a product over 0.1 eV lower in 8 of 28 repeated cases (by up to 1.19 eV), and to another sort of outcome in 3. On bare oxides alone, it found a lower one in 4 of 7. "], "members": [{"member": "AlF₃", "note": "F* + SiHCl(CH₃)₂ → H* + SiFCl(CH₃)₂. Its own record lists a doubt.", "r²SCAN+rVV10": -1.08, "HSE06-D3(BJ)": -1.03, "rev-vdW-DF2": -0.92, "RPBE": -0.08, "ωB97M-V": -1.02}, {"member": "GaF₃", "note": "F* + SiHCl(CH₃)₂ → H* + SiFCl(CH₃)₂.", "r²SCAN+rVV10": -1.21, "HSE06-D3(BJ)": -1.09, "rev-vdW-DF2": -1.02, "RPBE": -0.11, "ωB97M-V": -1.1}], "agreement": {"margin": 0.03, "all methods but RPBE": {"on_each_member's_sign": {"agree": 2, "disagree": 0}, "on_each_pair's_order": {"agree": 1, "disagree": 0}}, "all methods": {"on_each_member's_sign": {"agree": 2, "disagree": 0}, "on_each_pair's_order": {"agree": 0, "disagree": 0, "too_close_to_tell": 1}}, "HSE06-D3(BJ) against r²SCAN+rVV10": {"on_each_member's_sign": {"agree": 2, "disagree": 0}, "on_each_pair's_order": {"agree": 1, "disagree": 0}, "mean_difference": 0.085, "mean_absolute_difference_as_percent_of_the_mean_size": 7.4, "mean_absolute_difference_in_changes_between_members_as_percent_of_their_mean_size": 53.8}, "rev-vdW-DF2 against r²SCAN+rVV10": {"on_each_member's_sign": {"agree": 2, "disagree": 0}, "on_each_pair's_order": {"agree": 1, "disagree": 0}, "mean_difference": 0.175, "mean_absolute_difference_as_percent_of_the_mean_size": 15.3, "mean_absolute_difference_in_changes_between_members_as_percent_of_their_mean_size": 23.1}, "ωB97M-V against r²SCAN+rVV10": {"on_each_member's_sign": {"agree": 2, "disagree": 0}, "on_each_pair's_order": {"agree": 1, "disagree": 0}, "mean_difference": 0.085, "mean_absolute_difference_as_percent_of_the_mean_size": 7.4, "mean_absolute_difference_in_changes_between_members_as_percent_of_their_mean_size": 38.5}, "RPBE against r²SCAN+rVV10": {"on_each_member's_sign": {"agree": 2, "disagree": 0}, "on_each_pair's_order": {"agree": 0, "disagree": 0, "too_close_to_tell": 1}, "mean_difference": 1.05, "mean_absolute_difference_as_percent_of_the_mean_size": 91.7, "mean_absolute_difference_in_changes_between_members_as_percent_of_their_mean_size": 76.9}}}, {"quantity": "the reaction energy, in eV", "methods_and_checks": ["A model of a step in thermal atomic layer etching. Materials and reagents are varied systematically, so this pair needn't be a known or workable etch. A star marks what is bound to the surface. Each gas is the one written molecule, though some would condense or form dimers, as those of Al and Ga do strongly. Plane-wave PAW DFT on slabs in the DFT code, with no zero-point terms. A learned potential proposed the structures, r²SCAN+rVV10 converged them, and any other method is a single point on those. This sort missed our check against the temperatures at which chlorosilanes begin to exchange Cl for F on fluoride powders, which tests only an order. Over 14 cases, the path's highest point over the free reagent in r²SCAN+rVV10 put 16 of 22 like pairs (73%) in the measured order, where the mark was 75% and chance gives 50%. No other reagent or sort of surface was tested. Si(CH₃)₄, which doesn't react, lay above SiCl₄ on 5 of the 5 fluorides that have both values, where the mark was 5 of 6. No single step's measured barrier was found. RPBE has no dispersion term, so can put a state that dispersion binds, as it does a large adsorbed molecule, far too high. The methods' agreement is therefore also counted without it. A search with twice the effort and another seed led DFT to a highest saddle or a product over 0.1 eV lower in 8 of 28 repeated cases (by up to 1.19 eV), and to another sort of outcome in 3. On bare oxides alone, it found a lower one in 4 of 7. "], "members": [{"member": "AlF₃", "note": "F* + SiHCl(CH₃)₂ → H* + SiFCl(CH₃)₂. The surface after is in the lowest form that was found with the ligand on that atom, and not the path's own. Its own record lists a doubt. ", "r²SCAN+rVV10": 0.92, "rev-vdW-DF2": 0.77, "RPBE": 0.62, "HSE06-D3(BJ)": 0.83, "ωB97M-V": 0.89}, {"member": "GaF₃", "note": "F* + SiHCl(CH₃)₂ → H* + SiFCl(CH₃)₂.", "r²SCAN+rVV10": -0.09, "HSE06-D3(BJ)": -0.07, "rev-vdW-DF2": -0.2, "RPBE": -0.12, "ωB97M-V": -0.13}], "agreement": {"margin": 0.03, "all methods but RPBE": {"on_each_member's_sign": {"agree": 2, "disagree": 0}, "on_each_pair's_order": {"agree": 1, "disagree": 0}}, "all methods": {"on_each_member's_sign": {"agree": 2, "disagree": 0}, "on_each_pair's_order": {"agree": 1, "disagree": 0}}, "rev-vdW-DF2 against r²SCAN+rVV10": {"on_each_member's_sign": {"agree": 2, "disagree": 0}, "on_each_pair's_order": {"agree": 1, "disagree": 0}, "mean_difference": -0.13, "mean_absolute_difference_as_percent_of_the_mean_size": 25.7, "mean_absolute_difference_in_changes_between_members_as_percent_of_their_mean_size": 4.0}, "HSE06-D3(BJ) against r²SCAN+rVV10": {"on_each_member's_sign": {"agree": 2, "disagree": 0}, "on_each_pair's_order": {"agree": 1, "disagree": 0}, "mean_difference": -0.035, "mean_absolute_difference_as_percent_of_the_mean_size": 10.9, "mean_absolute_difference_in_changes_between_members_as_percent_of_their_mean_size": 10.9}, "ωB97M-V against r²SCAN+rVV10": {"on_each_member's_sign": {"agree": 2, "disagree": 0}, "on_each_pair's_order": {"agree": 1, "disagree": 0}, "mean_difference": -0.035, "mean_absolute_difference_as_percent_of_the_mean_size": 6.9, "mean_absolute_difference_in_changes_between_members_as_percent_of_their_mean_size": 1.0}, "RPBE against r²SCAN+rVV10": {"on_each_member's_sign": {"agree": 2, "disagree": 0}, "on_each_pair's_order": {"agree": 1, "disagree": 0}, "mean_difference": -0.165, "mean_absolute_difference_as_percent_of_the_mean_size": 32.7, "mean_absolute_difference_in_changes_between_members_as_percent_of_their_mean_size": 26.7}}}]}